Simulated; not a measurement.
{"formula": "Fr3NaCl4", "space_group": "Amm2", "property": "relaxed structure and formation energy", "method": {"name": "r²SCAN+rVV10", "program": "dft", "known_error": "On compounds with a large volume per atom in our tests, it missed measured formation enthalpies by 0.06 eV per atom and volumes by 1.7% on average."}, "notes": ["The values with spin–orbit coupling rest on a further run, with no atom moved. All the others leave it out.", "The hull is built from a list of measured and predicted phases of these elements, in the same method. Most of those were relaxed by a learned potential and then loosely by DFT, which in a few left the potential's cell as it was.", "A label such as Fr1 counts that element's sites, in the structure's order.", "The formation energy is relative to bcc Fr (a calculated form, as the solid has never been made), bcc Na and Cl₂ molecules.", "Our list of phases has no other structure of this formula, so none was compared.", "Nearly all the compounds of Fr from which the hull is built are copies of like elements' compounds, so a missing competing phase is likelier than usual.", "Francium has no stable isotope, so this crystal is radioactive.", "The gap of a halide in r²SCAN+rVV10 is typically 25 to 35% too narrow, by our tests.", "With spin–orbit coupling a gap in r²SCAN+rVV10 is usually too narrow, so it needn't be nearer the real one than the gap without."], "structure": {"cell": {"a": 10.777, "b": 4.334, "c": 12.833}, "sites": [["Fr", "2a", 0, 0, 0], ["Fr", "4c", 0.2606, 0, 0.231], ["Na", "2b", 0.5, 0, 0.452], ["Cl", "2a", 0, 0, 0.73], ["Cl", "2b", 0.5, 0, 0.8205], ["Cl", "4c", 0.2643, 0, 0.5114]], "relaxed_in": "r²SCAN+rVV10", "before_relaxation": {"source": "a guess, made by putting other elements into another crystal's structure, with its cell estimated from like compounds, by learned potentials and a fit to DFT's volumes", "space_group": "Amm2", "cell": {"a": 10.777, "b": 4.417, "c": 13.064}, "sites": [["Fr", "2a", 0, 0, 0], ["Fr", "4c", 0.258, 0, 0.2258], ["Na", "2b", 0.5, 0, 0.4419], ["Cl", "2a", 0, 0, 0.7342], ["Cl", "2b", 0.5, 0, 0.8084], ["Cl", "4c", 0.2616, 0, 0.507]]}}, "values": {"formation_energy_eV_per_atom": -2.157, "energy_above_hull_meV_per_atom": 79, "band_gap_eV": 4.83, "gap_is_direct": true, "least_direct_gap_eV": 4.83, "density_g_per_cm3": 4.62, "volume_Å3_per_atom": 37.47, "magnetic_order": "none", "formation_energy_with_spin_orbit_eV_per_atom": -2.158, "band_gap_with_spin_orbit_eV": 4.72, "least_direct_gap_with_spin_orbit_eV": 4.72, "dimensions_of_bonding": 3, "is_polar": true, "nearest_neighbours_Å": {"Na–Cl": 2.65, "Fr–Cl": 3.46}, "neighbours": {"Fr1": "7 Cl (1 at 3.46, 4 at 3.58 and 2 at 3.66 Å)", "Fr2": "7 Cl (2 at 3.55, 4 at 3.56 and 1 at 3.60 Å)", "Na": "4 Cl (2 at 2.65 and 2 at 2.75 Å) [NaCl₄, with angles of 100, 104 and 147°]", "Cl1": "7 Fr (1 at 3.46, 4 at 3.55 and 2 at 3.66 Å)", "Cl2": "2 Na at 2.75 Å (104° apart) and 4 Fr at 3.56 Å", "Cl3": "1 Na at 2.65 Å and 5 Fr (2 at 3.56, 2 at 3.58 and 1 at 3.60 Å)"}, "shortest_distances_of_other_pairs_Å": {"Fr–Na": 3.83}, "lowest_mixture_of_other_formulas": [{"formula": "FrCl", "space_group": "Pm-3m", "share_of_atoms": 0.75, "formation_energy_eV_per_atom": -2.266, "structure_is_by_analogy": true}, {"formula": "NaCl", "space_group": "Fm-3m", "share_of_atoms": 0.25, "formation_energy_eV_per_atom": -2.147, "structure_is_from": "the Materials Project"}], "energy_above_that_mixture_meV_per_atom": 79}, "notes_on_the_results": {"notes": ["DFT reaches this structure both by itself and after a learned potential has taken the relaxation's first steps. No distortion of lower symmetry was looked for, except any that an order of spins or orbitals brings, so the crystal may be unstable against one.", "Through its 4 Cl, Na shares corners with 2 Na (Na–Cl–Na 104°). That count leaves out Fr.", "The relaxed crystal is itself among the listed phases, one built by analogy with a form of Cs₃NaCl₄.", "No moments survive from a start with parallel spins.", "The band gap is direct, at Γ. The valence bands are as high at the zone-boundary point k = (0.5, 0, 1), to within 0.01 eV. Here k is in the reciprocal axes of the conventional cell."]}, "run_times": {"relaxation_and_ground_state": ["The learned potential PET-MAD, first guess at the structure, which DFT may not use (8 atoms): 15 s on 4 vCPUs (AMD EPYC).", "r²SCAN+rVV10 single point, 3 runs (8 atoms): from 36 s (24 k-points) to 95 s (48 k-points, spin-polarised) on 4 vCPUs (Intel Xeon), summing to 3.7 min.", "r²SCAN+rVV10 relaxation, 2 runs (8 atoms): 1.9 min (24 k-points, 4 steps) and 4.0 min (48 k-points, 8 steps) on 4 vCPUs (Intel Xeon).", "r²SCAN+rVV10 relaxation (8 atoms, 144 k-points, 2 steps): 25 s on 16 vCPUs (Intel Xeon).", "r²SCAN+rVV10 single point with band energies, 2 runs (8 atoms, 48 k-points): 44 s (bands at 13 k-points) and 70 s (bands at 51 k-points) on 4 vCPUs (Intel Xeon).", "r²SCAN+rVV10+SOC single point with band energies, 2 runs (8 atoms, 24 k-points): 41 s (bands at 9 k-points) and 4.7 min (with a search for the band edges over many further k-points) on 16 vCPUs (Intel Xeon).", "Together these used 2.3 vCPU-hours."]}}